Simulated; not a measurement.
{"formula": "ZnTe", "space_group": "F-43m", "property": "point defect", "of": {"defect": "N on Te's site"}, "method": {"name": "HSE06 supercell at one k-point, with the atoms relaxed from where r²SCAN+rVV10 left them after a search in PBEsol, and corrected for its size, with r²SCAN+rVV10's changes of energy in a larger supercell of 128 atoms", "program": "VASP 6.6.1, with our DFT code for the band gap and the permittivities, and pydefect 0.10.1 for the correction", "known_error": "Only two deep acceptors' levels were checked, which were 0.06 and 0.13 eV deeper than measured; those tests had no larger supercell and no relaxation in the hybrid."}, "notes": ["Charges from +1 to −1 were calculated, in a supercell of 54 atoms whose images lie 12.9 Å apart. There, at one mean-value k-point, away from Γ, VASP relaxed eight defect structures with PBEsol, and then, with r²SCAN+rVV10, the best at each charge that the defect held. A relaxation stops, often at its first step in the second functional, once it is predicted to gain under 4 meV more in the first or 8 meV in the second, and that gain is counted. One that runs out of steps may have up to 50 meV left. The size correction (after Kumagai and Oba) uses a static permittivity of 10.3.", "Only the nearest neighbours are listed, so longer bonds may be left out.", "A shallow level's depth isn't the hybrid's own, since the model takes its mass and permittivity from the study in r²SCAN.", "The remaining notes are on the crystal's structure and ground state.", "The gap in r²SCAN+rVV10 is typically 20 to 30% too narrow, by our tests.", "With spin–orbit coupling a gap in r²SCAN+rVV10 is usually too narrow, so it needn't be nearer the real one than the gap without."], "caution": "Some of these results are doubtful; see the notes after them.", "values": {"host_band_gap_eV": 2.32, "stable_charges": [0, -1], "transition_levels": [{"charges": "0/-1", "above_valence_band_eV": 0.08, "below_conduction_band_eV": 2.24, "kind": "shallow acceptor"}]}, "structure": {"cell": {"a": 6.082}, "sites": [["Zn", "4a", 0, 0, 0], ["Te", "4c", 0.25, 0.25, 0.25]], "relaxed_in": "r²SCAN+rVV10", "starting_structure": "a measured one from the Crystallography Open Database"}, "ground_state": {"method": "r²SCAN+rVV10", "program": "our DFT code", "energy_above_hull_meV_per_atom": 0, "magnetic_order": "none"}, "notes_on_the_results": {"notes": ["VASP then relaxed the perfect cell and three of the defect's structures in HSE06, on the same lattice but without dispersion forces. The perfect cell's atoms hardly moved. The valence-band top is the perfect cell's highest level, moved by r²SCAN's step from its k-point to the true top, and the gap of 2.3 eV is HSE06's by our DFT code. These values leave out spin–orbit coupling, which narrows the ground state's gap by 0.28 eV.", "With r²SCAN+rVV10, VASP also relaxed the states that are stable or nearly so in a larger supercell, of 128 atoms whose images lie 17.2 Å apart, and corrected them likewise. That changed their energies by −0.18 eV at −1. HSE06 wasn't run in that cell, and its energies at those charges are given the same changes.", "As the Fermi level rises through the gap, the defect's charge goes from 0 to −1. (0/−1) is shallow: no deeper state of its hole was found, and a hydrogen-like model with a calculated band mass of 0.59 free-electron masses binds it by roughly 0.076 eV. No positive state was found to be stable in the gap.", "Counting from the valence-band top, the study from r²SCAN+rVV10's energies, in the same gap, has (0/−1) shallow, about 0.076 eV from the valence-band top by a hydrogen-like model.", "At a charge of −1, it has 4 Zn at 1.99 Å, where Te had 4 Zn at 2.63 Å.", "In HSE06 some of the charge is in a band at a charge of 0, so that state is left out.", "The defect's own relaxation in HSE06 gained 0.01 eV at +1 and 0.00 eV at −1.", "These further numbers aren't settled. A state at a charge of 0 isn't counted, since some of the charge is in a band. If it is counted, then by HSE06's own states, at +1, 0 and −1, (0/−1) lies 0.01 eV inside the valence band. The energy of so spread a hole depends on the cell. At its one k-point, the perfect crystal's highest filled level lies 0.08 eV below the valence-band top, and the hole gains up to 0.09 eV by exchange with itself."]}, "run_times": {"this_property": ["Our DFT code, r²SCAN single point, 2 runs (2 atoms): 4 s (6×6×6 k-mesh) and 5 s (9×9×9 k-mesh) on 4 vCPUs (AMD EPYC).", "Our DFT code, r²SCAN single point with band energies, 3 runs (2 atoms): from 3 s (6×6×6 k-mesh, bands at 9 k-points) to 4 s (6×6×6 k-mesh, bands at 45 k-points) on 4 vCPUs (AMD EPYC), summing to 10 s.", "Our DFT code, HSE06 single point with band energies (2 atoms, 6×6×6 k-mesh, bands at 3 k-points): 14 s on 16 vCPUs (AMD EPYC).", "Our DFT code, r²SCAN DFPT Γ-point phonons, permittivity and Born charges with their ground state (2 atoms, 7×7×7 k-mesh, 7×7×7 k-mesh for the density and further k-points of its own for the field's response): 13 s on 4 vCPUs (AMD EPYC).", "pydefect, finite-size charge corrections, 10 runs: 1 to 3 s each on 4 vCPUs, summing to 24 s.", "Its runs, timed or not, include those on the perfect crystal, and the semilocal search for the defect's structures."]}}